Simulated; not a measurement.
{"material": "amorphous Ge₃₅S₆₅", "nominal_atomic_percent": {"Ge": 35.0, "S": 65.0}, "how_its_cells_were_made": "A learned potential (a NEP) cooled 6 melts of about 100 atoms (starting temperature 1200 K) at 0.7 K/ps, under 0.3 GPa, and another, PET-MAD, annealed them. VASP, in r²SCAN+rVV10 without spin, then relaxed each glass's atoms and volume at 0 K. The melts were cooled under a load, which was chosen to bring six trial glasses near their measured densities. So fast a quench leaves more disorder than a real glass has, and the composition may really crystallise or unmix.", "cell": "Number 4 of 6. One cell's values scatter about the glass's.", "atoms_in_the_cell": {"Ge": 35, "S": 65}, "structure": {"method": "A learned potential's quench, last relaxed in r²SCAN+rVV10 by our DFT code.", "cubic_cell_side_angstrom": 13.996, "positions_angstrom": {"Ge": [[10.9, 3.35, 6.74], [7.63, 0.93, 3.99], [3.77, 2.66, 7.11], [10.32, 4.49, 1.59], [1.32, 12.18, 6.93], [7.48, 6.87, 0.76], [11.75, 11.09, 11.81], [6.49, 0.57, 11.14], [4.74, 6.07, 8.03], [9.29, 4.86, 4.75], [2.19, 0.34, 2.09], [6.1, 4.28, 10.03], [6.04, 0.88, 0.74], [10.41, 10.67, 4.57], [9.4, 8.2, 5.8], [4.19, 13.93, 8.18], [8.98, 8.99, 11.79], [10.28, 13.94, 5.49], [1.86, 3.04, 13.71], [13.64, 5.02, 8.14], [12.88, 11.67, 1.38], [3.01, 3.78, 2.64], [13.93, 12.04, 10.14], [9.38, 1.28, 12.83], [9.49, 13.21, 1.91], [2.46, 4.48, 6.0], [11.09, 6.69, 13.28], [3.78, 9.15, 0.14], [0.95, 7.19, 9.72], [4.2, 5.62, 13.99], [2.28, 9.5, 11.1], [3.74, 11.08, 2.27], [7.88, 7.11, 8.89], [1.03, 10.84, 4.36], [12.35, 3.34, 13.17]], "S": [[11.79, 6.05, 2.29], [1.12, 4.11, 1.52], [2.52, 8.65, 9.05], [7.93, 2.26, 0.1], [3.08, 9.99, 4.1], [13.62, 10.0, 2.88], [3.06, 5.43, 4.12], [2.28, 10.75, 0.6], [11.24, 7.74, 1.28], [0.57, 10.14, 6.44], [2.85, 6.45, 7.03], [0.76, 8.0, 11.79], [9.56, 11.11, 11.44], [11.62, 12.18, 5.63], [5.86, 13.43, 12.89], [10.82, 2.62, 11.76], [5.63, 3.96, 7.68], [0.15, 2.21, 12.55], [10.43, 13.58, 13.94], [5.49, 2.62, 11.32], [3.02, 1.92, 3.72], [4.22, 13.18, 2.59], [12.5, 10.1, 13.65], [3.11, 1.28, 0.08], [12.58, 13.15, 11.54], [8.17, 5.05, 9.85], [10.14, 0.87, 3.39], [1.88, 11.69, 11.19], [8.7, 3.56, 6.47], [11.5, 4.73, 5.07], [1.12, 4.94, 9.8], [8.67, 0.58, 10.82], [5.99, 13.34, 9.33], [2.88, 1.63, 8.88], [4.67, 5.98, 10.22], [12.7, 10.21, 9.94], [0.06, 13.34, 8.34], [13.36, 7.22, 8.14], [1.14, 13.05, 4.87], [12.91, 5.48, 12.86], [2.92, 4.57, 12.46], [11.73, 4.01, 8.71], [11.68, 2.78, 1.23], [5.45, 9.91, 1.41], [11.59, 1.25, 6.73], [4.76, 0.9, 6.22], [6.3, 7.45, 7.33], [8.6, 3.89, 2.87], [7.31, 8.68, 10.33], [8.18, 13.65, 5.91], [3.38, 11.91, 7.76], [8.43, 10.19, 5.48], [9.84, 7.47, 7.87], [4.29, 9.22, 11.99], [8.34, 8.87, 13.87], [7.34, 13.13, 2.26], [6.03, 6.35, 13.0], [11.38, 8.7, 4.88], [0.33, 3.91, 6.3], [2.91, 7.23, 0.89], [10.71, 7.63, 11.32], [4.9, 4.16, 1.51], [9.35, 5.29, 13.71], [8.29, 6.8, 4.48], [10.38, 11.16, 2.32]]}}, "density": {"method": "The volume that VASP's r²SCAN+rVV10 gave after the learned potential's quench.", "known_error": "It was about 4% under the measured density in 32 chalcogenide glasses and films.", "g_per_cm3": 2.8}, "thermal_conductivity": {"method": "Calculated by the harmonic theory of Allen and Feldman, in r²SCAN+rVV10 without spin, by our plane-wave PAW DFT code. That relaxed the cell's atoms again at its volume, to 0.003 eV/Å, and found its force constants by perturbation theory, at 300 eV and Γ. They were interpolated to 4×4×4 wavevectors, with the long-ranged forces of the Born charges. A mode's diffusivity sums its couplings to the others by the heat flux, and we gave that sum's delta function a Gaussian's standard deviation of 0.61 meV, which is four spacings of the lower half of the modes. The modes have Bose–Einstein statistics, and the structure is frozen at every temperature. Anharmonicity, the long free paths of sound waves, any electrons' heat and a film's interfaces are left out.", "known_error": "It usually reads low, and it failed its check on changes. For about 35 chalcogenide glasses and films at room temperature, it gave a median of about 0.75 of the measured value, and 0.6 to 1.15 for eight in ten. Most bulk selenides read about 0.7, as did Ge₂Sb₂Te₅, the best-measured film, while one laboratory's films and two Te-rich glasses mostly read high. It followed the changes among bulk Ge–Ga–Se glasses, but among like tellurides it did worse than assuming none. Other temperatures are unchecked, and many such glasses soften or crystallise below 600 K.", "at_300_k_w_per_m_k": 0.236, "along_x_y_and_z_at_300_k_w_per_m_k": [0.209, 0.247, 0.251], "by_temperature_w_per_m_k": {"100 K": 0.184, "150 K": 0.208, "200 K": 0.222, "250 K": 0.231, "300 K": 0.236, "400 K": 0.242, "500 K": 0.244, "600 K": 0.246}}, "dielectric_response": {"method": "Perturbation theory in r²SCAN+rVV10 by our DFT code, on one shifted k-point, with the ions' part from the harmonic modes at Γ. One soft mode can dominate that part in a cell.", "known_error": "These weren't checked against measurements, and defect levels in a quenched cell's gap can inflate them. In 99 chalcogenide cells the electronic constant was a median 6% above that of a method in VASP, and the static one 9%.", "electronic_dielectric_constant": 4.83, "static_dielectric_constant": 7.24, "mean_born_charges_e": {"Ge": 2.49, "S": -1.34}}, "run_times": ["r²SCAN+rVV10 relaxation, perturbation theory with a field and Allen–Feldman sums in our DFT code (100 atoms): 545 s on 16 vCPUs (AMD EPYC)."]}